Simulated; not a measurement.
{"step": "cyclo[C(C(CH3)2)CHCHC(CH2)CHCH]* → cyclo[C(C(CH2)(CH3))CHCHC(CH2)CHCH]* + H*", "face": "Ru(0001)", "about": "Part of a network of reactions for the thermal atomic layer deposition of Ru on itself. The slab was cut from the crystal at rev-vdW-DF2's lattice (a = 2.711, c = 4.276 Å), and is 6.4 Å thick, with its lowest 50% of atoms held. In rev-vdW-DF2's tests of this slab with Cl, CO and an adatom, a finer k-mesh than the energies' moved an energy of adsorption by up to 0.01 eV (0.5%), a wider cell (where the site was the same) by 0.01 eV (0.6%), and more held layers by 0.07 eV (3.3%), where the percentages are of those energies' mean size.", "method": "Plane-wave PAW DFT in our DFT code. rev-vdW-DF2 made the structures and vibrations, from starts that learned potentials proposed, and r²SCAN+rVV10, optB88-vdW and RPBE are single points on those structures. optB88-vdW is close kin to rev-vdW-DF2, so their agreement shows little, and RPBE has no dispersion, so it binds large fragments too weakly. A star marks what is adsorbed. Each fragment is alone in its cell on a clean face, where a film that grows is crowded and rough. Energies are electronic, with no zero-point energy unless they say so. The slab is Ru100, with its lowest 50 atoms held, in a cell of 1.59 nm² by 22.5 Å, with a dipole correction. Its k-mesh is 2×2 shifted for structures and 3×3 shifted for energies, which are extrapolated from a Gaussian smearing of 0.2 eV. Each energy had a search for lower electronic states. rev-vdW-DF2's also tested for a magnet, and the other methods have spin only where it found one. Wavenumbers are with the slab held still, so by the reduced mass the stretch of a bond to one of its atoms is too low, by up to about half where that atom is much the lighter. Reactants and products are each at their lowest found, and apart, from runs that aren't among those timed here. Free molecules and solids were relaxed in rev-vdW-DF2 too, in cells and meshes of their own, and each method has one cutoff for them and the slab. Atoms count as bonded within 1.22 times the sum of their covalent radii plus 0.1 Å, and hollows of different stacking aren't told apart.", "search": "The learned potential PET-MAD began 18 scans and 40 guesses with the bonds half made, and refined the lowest, which it also tried at 24 other places. Another learned potential climbed from 32 copies of the lowest tops. DFT tried 2 of the lowest paths, and a lower one may exist. Moves between sites and conformers are taken to be faster than the step. One calculator jumped between all these structures, which is the likely cause of any warning on its trajectory's energy.", "known_errors": ["Against 15 barriers of small molecules on Ru, Rh, Ir and NiAl, derived from measurements (three are those of functionals that match molecular beams, one of them RPBE), the mean absolute error was 0.41 eV (46% of the mean size) in rev-vdW-DF2, 0.50 (55%) in r²SCAN+rVV10, 0.35 (39%) in optB88-vdW and 0.16 (18%) in RPBE. On average rev-vdW-DF2 put the 7 from the gas 0.56 eV (77%) too low, the 5 splittings on the surface 0.29 eV (31%) too low and the 3 recombinations 0.28 eV (22%) too high. In rev-vdW-DF2, 29 differences between them of over 0.2 eV (0.87 on average) were 58% off, and 86% had the right sign. So rev-vdW-DF2 missed our pass mark (0.2 eV and 25%, with differences under 50% off and 85% right in sign). RPBE met it. Trends between faces are barely tested. No measured case had a halogen, a precursor or a large ligand, or was on Mo or a silicide.", "A random 162 steps were searched again on PET-MAD alone, about three times as hard and from another seed. In rev-vdW-DF2 its top was over 0.1 eV lower (about 14% of a typical barrier) in 24, and that much higher in 11. Only 10 of the lower ones were converged saddles that lead to the products, and those were at most 0.5 eV lower.", "As a test of the program alone, VASP made r²SCAN+rVV10 single points on the same structures for 1099 steps of smaller fragments without spin. Its barriers differed from our DFT code's by a mean 0.004 eV (0.6% of their mean size), and by at most 0.03."], "outcome": "The top is a saddle that was converged on DFT's forces, with a negative curvature along its mode. DFT relaxations from its two sides gave the structures before and after it. Those could stop at 0.05 eV/Å, so either may be a shelf and no true minimum.", "top_above_the_reactants_eV": {"rev-vdW-DF2": 0.49, "r²SCAN+rVV10": 0.48, "optB88-vdW": 0.57, "RPBE": 0.58, "range": "0.10 eV, 19% of their mean size (0.09 eV without RPBE)"}, "top_above_the_free_molecule_eV": {"rev-vdW-DF2": -3.98, "r²SCAN+rVV10": -4.64, "optB88-vdW": -3.55, "RPBE": -0.96, "range": "3.68 eV, 112% of their mean size (1.09 eV without RPBE)", "signs": "agree"}, "reaction_energy_eV": {"rev-vdW-DF2": -0.49, "r²SCAN+rVV10": -0.58, "optB88-vdW": -0.34, "RPBE": -0.31, "range": "0.27 eV, 63% of their mean size (0.24 eV without RPBE)", "signs": "agree"}, "rates": {"about": "By transition-state theory, at kT/h over the highest in free energy of the top and the two sides, with no tunnelling, diffusion or count of equivalent paths. Where two fragments meet, a constant is per site, and is to be multiplied by both coverages. The adsorbate's atoms vibrate harmonically on a rigid slab, with imaginary modes and those under 50 cm⁻¹ raised to that, which understates the entropy of what is loosely bound.", "°C": [200, 300, 400], "forward": {"rev-vdW-DF2_zero_point_change_to_the_top_eV": -0.12, "rev-vdW-DF2_prefactor_over_the_top_at_300_°C_per_s": "8.3e+12", "log10_rate_constant_per_s": {"rev-vdW-DF2": [9.0, 9.7, 10.3], "r²SCAN+rVV10": [9.1, 9.8, 10.3], "optB88-vdW": [8.1, 9.0, 9.7], "RPBE": [8.0, 8.9, 9.5], "range": [1.1, 0.9, 0.8], "range_without_RPBE": [1.0, 0.8, 0.6]}}, "backward": {"rev-vdW-DF2_zero_point_change_to_the_top_eV": 0.03, "rev-vdW-DF2_prefactor_over_the_top_at_300_°C_per_s": "2.0e+13", "log10_rate_constant_per_s": {"rev-vdW-DF2": [2.5, 4.4, 5.8], "r²SCAN+rVV10": [1.6, 3.7, 5.2], "optB88-vdW": [3.2, 5.0, 6.3], "RPBE": [3.4, 5.2, 6.4], "range": [1.8, 1.5, 1.2], "range_without_RPBE": [1.6, 1.3, 1.1]}}, "from_the_gas": {"about": "Of an ideal gas that is trapped at every collision, and then either leaves or takes this step, on 15 sites a nm².", "collisions_per_site_and_s_at_10_Pa": [7000.0, 6400.0, 5900.0], "log10_chance_per_collision": {"rev-vdW-DF2": [0.0, 0.0, 0.0], "r²SCAN+rVV10": [0.0, 0.0, 0.0], "optB88-vdW": [0.0, 0.0, 0.0], "RPBE": [0.0, 0.0, 0.0], "range": [0.0, 0.0, 0.0], "range_without_RPBE": [0.0, 0.0, 0.0]}}}, "in_rev-vdW-DF2": {"apart": {"cyclo[C(C(CH3)2)CHCHC(CH2)CHCH]*": "C to 1 Ru (×7)", "cyclo[C(C(CH2)(CH3))CHCHC(CH2)CHCH]*": "C to 1 Ru (×7); C to 2 Ru", "H*": "H to 3 Ru"}, "along_the_path": {"before": {"eV_against_the_top_on_the_structures_mesh": -0.44, "parting_C11–H13_Å": 1.11, "bonded": "C to 1 Ru (×8)"}, "top": {"eV_against_the_top_on_the_structures_mesh": 0.0, "parting_C11–H13_Å": 1.42, "bonded": "C to 1 Ru (×8); H to 1 Ru (×2)"}, "after": {"eV_against_the_top_on_the_structures_mesh": -0.71, "parting_C11–H13_Å": 2.42, "bonded": "C to 1 Ru (×8); H to 3 Ru; H to 1 Ru"}}, "at_the_top": {"bonds_to_the_slab_Å": {"C1–Ru(s)": [2.2], "C5–Ru(s)": [2.16], "C7–Ru(s)": [2.49], "C9–Ru(s)": [2.14], "C10–Ru(s)": [2.5], "C11–Ru(s)": [2.32], "H13–Ru(s)": [1.7], "H17–Ru(s)": [2.0], "C19–Ru(s)": [2.42], "C21–Ru(s)": [2.16]}, "own_bonds_Å": {"C1–C4": 1.44, "C4–C5": 1.45, "C5–C7": 1.44, "C7–C9": 1.46, "C9–C10": 1.46, "C10–C11": 1.48, "C10–C15": 1.51, "C15–H17": 1.14, "C9–C19": 1.46, "C4–C21": 1.45, "C19–C21": 1.44}, "bader_charge_e": -0.57, "bader_charges_e": {"C1": -0.15, "C4": -0.05, "C5": -0.11, "C7": -0.12, "C9": -0.09, "C10": -0.07, "C11": -0.11, "C15": -0.03, "C19": -0.12, "C21": -0.11}, "work_function_eV": {"clean": 5.29, "with_it": 4.21}, "d_band_centre_of_the_bonded_atoms_when_clean_eV": -1.46, "largest_move_of_a_slab_atom_Å": 0.11, "wavenumbers_cm-1": "806i 64 97 107 150 187 218 250 276 282 303 327 347 361 435 442 468 492 551 570 599 643 660 678 748 752 780 818 823 839 893 898 947 957 976 995 1057 1102 1119 1127 1186 1206 1241 1284 1290 1313 1331 1378 1388 1399 1415 1430 1441 1499 1799 2418 2921 2972 2980 2994 3014 3050 3051 3054 3068 3076", "structure_Å": "C1 0.00 0.00 2.26; H2 0.08 1.02 2.64; H3 -0.87 -0.54 2.64; C4 1.23 -0.75 2.18; C5 2.52 -0.07 2.19; H6 2.56 0.93 2.61; C7 3.74 -0.83 2.09; H8 4.65 -0.29 2.37; C9 3.76 -2.29 2.12; C10 5.00 -3.05 2.18; C11 5.03 -4.51 2.41; H12 5.84 -4.79 3.10; H13 5.43 -5.56 1.55; H14 4.09 -4.95 2.72; C15 6.28 -2.34 2.58; H16 6.21 -1.26 2.66; H17 7.19 -2.60 1.94; H18 6.63 -2.74 3.56; C19 2.45 -2.94 2.07; H20 2.39 -4.00 2.34; C21 1.22 -2.20 2.19; H22 0.34 -2.70 2.60; Ru(s) -0.08 0.05 0.06; Ru(s) 2.68 0.08 0.04; Ru(s) 4.03 -2.30 0.00; Ru(s) 5.36 -4.67 0.11; Ru(s) 6.78 -2.29 0.01; Ru(s) 1.27 -2.36 0.04"}}, "notes": ["Whatever has over nine atoms other than H is in a wider cell than the rest. Each energy is taken against its own cell's clean slab.", "No barrier was sought between the gas and its adsorbed state."], "run_times": ["a search for a fragment's poses with the learned potential PET-MAD (122 atoms): 901 s on 16 vCPUs (AMD EPYC).", "a search for a step's saddles with the learned potential PET-MAD (122 atoms): 1,237 s on 16 vCPUs (AMD EPYC).", "rev-vdW-DF2 search for a saddle and its ends in our DFT code, with the learned potential PET-MAD choosing the steps (122 atoms): 1,576 s on 16 vCPUs (AMD EPYC).", "rev-vdW-DF2 relaxation of a slab in our DFT code (100 atoms): 82 s on 16 vCPUs (AMD EPYC).", "rev-vdW-DF2 single point on a slab in our DFT code, with a search for lower electronic states, 3 runs (100 to 122 atoms): 38 to 1,158 s each on 16 vCPUs (AMD EPYC).", "r²SCAN+rVV10 single point on a slab in our DFT code, with a search for lower electronic states, 2 runs (100 to 122 atoms): 295 to 510 s each on 16 vCPUs (AMD EPYC).", "optB88-vdW single point on a slab in our DFT code, with a search for lower electronic states, 2 runs (100 to 122 atoms): 97 to 135 s each on 16 vCPUs (AMD EPYC).", "RPBE single point on a slab in our DFT code, with a search for lower electronic states, 2 runs (100 to 122 atoms): 71 to 118 s each on 16 vCPUs (AMD EPYC).", "searches for saddles and their ends with a learned potential, and not DFT (122 atoms): 19 s on one shared H100.", "rev-vdW-DF2 force constants of an adsorbate by finite differences in our DFT code, 4 runs (122 atoms): 1,226 to 1,604 s each on 16 vCPUs (AMD EPYC)."]}